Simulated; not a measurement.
{"material": "AlAs₀.₇₅Sb₀.₂₅/MgS₀.₄₃₇₅Se₀.₅₆₂₅ on InP(110)", "family": "junctions between semiconductors of different families", "design": {"substrate": "InP", "face": "110", "first": "AlAs0.75Sb0.25", "second": "MgS0.4375Se0.5625"}, "method": "VASP, version 6.6.1. Each layer is strained to the substrate's lattice and relaxed in r²SCAN+rVV10, an alloy as one quasirandom cell of 32 atoms. Its band edges are HSE06's, plus the shift that spin–orbit coupling gives the valence edge at Γ in r²SCAN. An alloy's conduction edge is the centre of its lowest valley, by our own unfolding of the cell's states. A cubic alloy's valence edge comes from the centre of its cell's three top levels, which our own code splits again by the standard three-band formula, with the parent crystals' calculated splitting under that strain and the cell's own strength of spin–orbit coupling. A superlattice of the two, of 24 to 128 atoms and relaxed in r²SCAN, lines them up by the electrostatic potential at its inner atoms. Our own optimiser moves the atoms, and a step whose electrons don't converge is discarded and repeated with another algorithm.", "check_against_measurements": {"summary": "Against 14 measured junctions between families, the barrier for holes missed by 0.38 eV on average and by up to 0.75. Ten have germanium or its tin alloy as one side, six of them from one laboratory, and all ten steps came out too large in size. Only two join a III–V to a II–VI, and both came out about 0.2 eV too small. The other two, with silicon and copper chloride, came out 0.6 eV too small, and silicon-rich layers were left out of these rules after that was seen. Ten were measured on (001), where the offset depends on the interface's make-up, and all were calculated on (110). Barriers for electrons missed by 0.34 on average, their changes were no better than predicting none, and the gaps weren't scored.", "properties": {"barrier for holes": {"bar": "missed, with values 0.38 eV off on average against a bar of 0.34, though its error in a change is 0.17 where predicting no change has 0.49", "least_change_taken_as_resolved": "0.65 eV"}}, "failed": {"barrier for electrons": "an error in a change of 0.34 eV, against a bar of 0.17 and 0.33 for predicting no change"}}, "no_result": "The relaxation of MgS₀.₄₃₇₅Se₀.₅₆₂₅ did not settle in 22 steps.", "run_times": ["r²SCAN+rVV10 relaxation of a strained layer in VASP (32 atoms): 1,399 s on 16 vCPUs (AMD EPYC).", "r²SCAN+rVV10 relaxation of a strained layer in VASP, with no result: 8,090 s on 16 vCPUs (AMD EPYC)."]}